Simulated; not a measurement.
{"formula": "Rb4Pa3US12", "space_group": "Im-3m", "property": "orbital make-up of the electronic states", "method": {"name": "r²SCAN+rVV10, with Löwdin's projections of the states", "program": "our DFT code", "known_error": "In our tests on 61 crystals, our DFT code and VASP agreed within 0.05 eV on a centre and 1 point on a share nine times in ten, but another choice of orbitals often changes a share by 10 to 60% of itself, and typically moves a centre by 0.1 eV, or by 0.3 for an early metal's d and 0.7 for a metal's p."}, "notes": ["Our DFT code projects the states on free atoms' orbitals, made orthogonal by Löwdin's method, and our own script averages over energy, so counts and shares are approximate.", "A shell's centre is the mean energy of the middle 80% of its filled states, over all its element's atoms, and its marks are the means around their 10% and 90% points. Its count includes its share of the bonds, so a formally empty shell has one too.", "Energies are from the valence-band top, and states are counted down to −12 eV, or −17 for Rb 4p, Pa 6d, U 6d and S 3p. A shell may have gaps between its marks, so its centre is a mean and needn't be a level. Weight in a distant band can pull a mark far out, and the centre too.", "In reality the 5f states of Pa and U are much changed by spin–orbit coupling and by correlation, which are left out, so their figures are only a rough guide.", "The shares of the highest filled and the lowest empty state are means over any states that are degenerate with them. Those within 0.3 eV can differ, since a flatter band nearby can outweigh that state.", "The rest of the states lies in shells that aren't named, such as most elements' outer s, or in no orbital, as between the atoms. Most metals' empty p shells aren't projected on, so their neighbours' counts and shares take in part of that weight.", "The d shells of Pa and U are wide enough to take in part of the neighbours' states, so their weight in the filled states can be too high.", "These states are calculated without spin–orbit coupling, which would split Rb 4p.", "The remaining notes are on the crystal's structure and ground state.", "Few compounds of Pa have been made, so a missing competing phase is likelier than usual.", "A partly filled 5f shell has several states in r²SCAN, and a calculation can end in one that is up to 0.1 eV per atom above the lowest, with another gap and another ranking of the magnetic orders.", "The ground state's moments on uranium are the spins alone, without the orbital moments that spin–orbit coupling brings. The real moments on uranium, and their order, may be quite different, or they may vanish.", "r²SCAN puts the filled 5f levels of uranium too high and the empty ones too low, so the real gap may be much wider than r²SCAN's.", "With spin–orbit coupling a gap in r²SCAN+rVV10 is usually too narrow, so it needn't be nearer the real one than the gap without.", "r²SCAN+rVV10 can choose the wrong magnetic order, or give one to a crystal that really has none."], "caution": "The crystal's structure or ground state is in some doubt; see the notes after the results.", "structure": {"cell": {"a": 10.45}, "sites": [["Rb", "8c", 0.25, 0.25, 0.25], ["Pa", "6b", 0, 0.5, 0.5], ["U", "2a", 0, 0, 0], ["S", "12d", 0.25, 0, 0.5], ["S", "12e", 0.249, 0, 0]], "relaxed_in": "r²SCAN+rVV10", "starting_structure": "a calculated one from the Alexandria database"}, "values": {"filled_shells": {"Rb 4p": {"electrons_per_atom": 6.0, "centre_eV": -10.15, "lower_mark_eV": -10.2, "upper_mark_eV": -10.1}, "Pa 6d": {"electrons_per_atom": 2.8, "centre_eV": null, "lower_mark_eV": null, "upper_mark_eV": -2.0}, "Pa 5f": {"electrons_per_atom": 1.7, "centre_eV": -1.6, "lower_mark_eV": -3.5, "upper_mark_eV": -0.9}, "U 6d": {"electrons_per_atom": 2.7, "centre_eV": null, "lower_mark_eV": null, "upper_mark_eV": -2.0}, "U 5f": {"electrons_per_atom": 2.9, "centre_eV": -1.04, "lower_mark_eV": -2.3, "upper_mark_eV": -0.2}, "S 3p": {"electrons_per_atom": 4.5, "centre_eV": -1.99, "lower_mark_eV": -3.4, "upper_mark_eV": -0.8}}, "shares_within_0.3_eV_of_the_valence_band_top_percent": {"S 3p": 59, "U 5f": 38, "Pa 5f": 2, "the rest": 1}, "shares_within_0.3_eV_of_the_conduction_band_bottom_percent": {"U 5f": 56, "Pa 5f": 26, "S 3p": 10, "Pa 6d": 2, "the rest": 5}, "shares_of_the_highest_filled_state_percent": {"S 3p": 100}, "shares_of_the_lowest_empty_state_percent": {"U 5f": 52, "Pa 5f": 34, "S 3p": 6, "Pa 6d": 2, "the rest": 6}}, "ground_state": {"method": "r²SCAN+rVV10", "program": "our DFT code", "energy_above_hull_meV_per_atom": 1, "magnetic_order": "antiferromagnetic"}, "notes_on_the_results": {"notes": ["Part of Pa 6d lies far down, among the s bands, which pull its lower mark down to −11.9 eV, and can pull its centre too, which comes out at −4.50 eV, so neither is given as a value.", "Part of U 6d lies far down, among the s bands, which pull its lower mark down to −11.9 eV, and can pull its centre too, which comes out at −4.46 eV, so neither is given as a value.", "The highest energy at which Rb 4p holds most of the states is −10.05 eV, and the next band begins 5.95 eV above that.", "The remaining notes are on the crystal's structure and ground state.", "The spins lie 9.0 Å or more apart and hardly couple, so they would be paramagnetic at all but the lowest temperatures.", "The ground state's band edges weren't searched for again with spin–orbit coupling, so its gap with that may be too wide."]}, "run_times": {"this_property": ["Our DFT code, r²SCAN+rVV10 single point with density of states (40 atoms, 3×3×3 k-mesh, 196-point k-mesh for the density of states, spin-polarised): 9.3 min on 16 vCPUs (Intel Xeon)."]}}